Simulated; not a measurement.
{"formula": "CaAuSi", "space_group": "C2/m", "property": "Bader charges", "method": {"name": "r²SCAN, with Bader's analysis of the density", "program": "our DFT code", "known_error": "In our tests on over 100 crystals, our DFT code's and VASP's mean charges of an element differed by 0.01 e in the median, and by about 0.3 e at most, in perchlorates, where our DFT code's match a calculation with all the electrons."}, "notes": ["A Bader charge is not an oxidation state: in a salt it's usually smaller, and in an alloy it also counts how the atoms share the space.", "Our own script averages the atoms' charges, and gives any maximum of the density on a bond between two like atoms of a non-metal or metalloid to those atoms.", "Electrons between the atoms, as in an electride, count as an atom's unless the density has a maximum there.", "The values leave out spin–orbit coupling."], "structure": {"cell": {"a": 10.455, "b": 4.376, "c": 7.28, "beta": 133.07}, "sites": [["Ca", "4i", 0.0479, 0, 0.3116], ["Au", "4i", 0.3145, 0, 0.2593], ["Si", "4i", 0.3512, 0, 0.9057]], "relaxed_in": "r²SCAN", "starting_structure": "a calculated one from the Alexandria database"}, "values": {"mean_charges_e": {"Ca": 1.41, "Au": -1.2, "Si": -0.21}, "mean_basin_volumes_Å3": {"Ca": 13.3, "Au": 27.4, "Si": 20.2}}, "ground_state": {"method": "r²SCAN", "program": "our DFT code", "energy_above_hull_meV_per_atom": 45, "magnetic_order": "none"}, "notes_on_the_results": {"notes": ["The remaining notes are on the crystal's structure and ground state.", "The crystal lies 45 meV per atom above another structure of this formula, one from OQMD in space group Imm2."]}, "run_times": {"this_property": ["Our DFT code, r²SCAN single point with Bader charges (6 atoms, 768 k-points): 35 s on 4 vCPUs (Intel Xeon)."]}}